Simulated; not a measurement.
{"formula": "K4InCl5", "space_group": "C2/m", "property": "band gap under pressure", "method": {"name": "r²SCAN+rVV10, from cells of slightly less and more volume with the shape and atoms relaxed, at 0 K", "program": "dft", "known_error": "In our tests of r²SCAN on nine mostly stiff crystals without moments, the gap's dE/d ln V was on average 1.0 eV from the measured one and its dE/dP 7 meV per GPa, though a soft crystal's error per GPa can be many times that."}, "notes": ["The remaining notes are on the crystal's structure and ground state.", "The gap of a halide in r²SCAN+rVV10 is typically 25 to 35% too narrow, by our tests."], "caution": "Some of these results are doubtful; see the notes after them.", "structure": {"cell": {"a": 14.71, "b": 4.41, "c": 10.861, "beta": 119.71}, "sites": [["K", "4i", 0.2025, 0, 0.7984], ["K", "4i", 0.4024, 0, 0.6025], ["In", "2a", 0, 0, 0], ["Cl", "2c", 0, 0, 0.5], ["Cl", "4i", 0.2013, 0, 0.3047], ["Cl", "4i", 0.396, 0, 0.1024]], "relaxed_in": "r²SCAN+rVV10", "starting_structure": "a calculated one from the Alexandria database"}, "values": {"gap_slope_with_pressure_meV_per_GPa": -32.1, "gap_slope_with_log_volume_eV": 0.69, "least_direct_gap_slope_with_log_volume_eV": 1.6, "hydrostatic_bulk_modulus_GPa": 21.5}, "ground_state": {"method": "r²SCAN+rVV10", "program": "dft", "energy_above_hull_meV_per_atom": 33, "band_gap_eV": 3.89, "magnetic_order": "none"}, "notes_on_the_results": {"notes": ["With 2% less and more volume (steps of 0.02 in ln V), and the shape and atoms relaxed, the pressure changes by +0.45 and −0.41 GPa, which is a bulk modulus of 21.5 GPa. Each 1% of volume changes a by 0.31%, b by 0.36% and c by 0.32%, and the angles too.", "The r²SCAN+rVV10 gap changes by −14 meV when squeezed and by +14 meV when stretched, so dE/d ln V is 0.69 eV and dE/dP is −32.1 meV per GPa.", "The least direct gap changes by −34 meV when squeezed and by +30 meV when stretched, so its dE/d ln V is 1.60 eV and its dE/dP is −74.3 meV per GPa.", "A slope of under 1 eV in the volume is within the method's error, so even its sign is unsure."]}, "run_times": {"this_property": ["r²SCAN+rVV10 relaxation in a fixed cell, 7 runs (10 atoms, 144 k-points): from 10 s (1 step) to 18 s (3 steps) on 16 vCPUs (Intel Xeon), summing to 93 s.", "r²SCAN+rVV10 single point with band energies, 3 runs (10 atoms): from 8 s (36 k-points, bands at 61 k-points) to 13 s (30 k-points, bands at 62 k-points) on 16 vCPUs (Intel Xeon), summing to 29 s.", "Together these used 33 vCPU-minutes."]}}